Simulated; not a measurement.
{"formula": "SnSO4", "space_group": "P-1", "property": "spin–orbit splittings at the band edges", "method": {"name": "r²SCAN with spin–orbit coupling", "program": "dft", "known_error": "In our tests on 11 semiconductors with no atom heavier than tellurium, r²SCAN's split-off energies were typically 5% under the measured ones (in Carrier and Wei, arXiv:cond-mat/0403409), while its gaps are usually too narrow, and its spin splittings have had only one test against measurement (Sakano et al., arXiv:1205.3005)."}, "notes": ["The bands, and so the gap, were made self-consistent with spin–orbit coupling, with no atom moved.", "The crystal has an inversion, which with time reversal keeps every level twofold, so no band's spins are split.", "Coordinates of k are in the reciprocal axes of the conventional cell.", "The remaining notes are on the crystal's structure and ground state.", "The gap in r²SCAN+rVV10 is typically 20 to 30% too narrow, by our tests."], "structure": {"cell": {"a": 4.79, "b": 4.966, "c": 7.246, "alpha": 96.71, "beta": 100.67, "gamma": 88.03}, "sites": [["Sn", "2i", 0.2298, 0.6949, 0.6991], ["S", "2i", 0.257, 0.8122, 0.191], ["O", "2i", 0.0346, 0.1766, 0.7708], ["O", "2i", 0.2642, 0.6764, 0.9999], ["O", "2i", 0.359, 0.0962, 0.2096], ["O", "2i", 0.4431, 0.6576, 0.3305]], "relaxed_in": "r²SCAN+rVV10", "starting_structure": "a calculated one from the Materials Project"}, "values": {"r²SCAN_gap_without_the_coupling_eV": 3.81, "r²SCAN_gap_with_the_coupling_eV": 3.77, "valence_top_at": "zone-boundary point k = (0, 0.5, −0.5)", "conduction_bottom_at": "near k = (0.01, −0.37, 0.44)", "valence_spin_splitting_meV": 0, "valence_spin_splitting_coefficient_α_eV_Å": 0, "conduction_spin_splitting_meV": 0, "conduction_spin_splitting_coefficient_α_eV_Å": 0}, "ground_state": {"method": "r²SCAN+rVV10", "program": "dft", "energy_above_hull_meV_per_atom": 72, "magnetic_order": "none"}, "notes_on_the_results": {"notes": ["Without the coupling, neither edge is a threefold level that lies clear of the other bands, so no split-off energy is given.", "The remaining notes are on the crystal's structure and ground state.", "The crystal's relaxation began in space group P-1 with 24 atoms in the primitive cell, and ended within 0.03 Å of a smaller cell in that group.", "Another structure of this formula, a measured one (COD 2106908) in space group Pnma, lies 18 meV per atom below the crystal."]}, "run_times": {"this_property": ["r²SCAN single point (12 atoms, 60 k-points): 22 s on 4 vCPUs (Intel Xeon).", "r²SCAN single point (12 atoms, 240 k-points): 9 s on 16 vCPUs (AMD EPYC).", "r²SCAN single point with band energies (12 atoms, 60 k-points, bands at 226 k-points): 9 s on 16 vCPUs (AMD EPYC).", "r²SCAN single point with band energies, 2 runs (12 atoms, 60 k-points): 10 s (bands at 15 k-points) and 13 s (bands at 38 k-points) on 4 vCPUs (AMD EPYC).", "r²SCAN+SOC single point with band energies (12 atoms, 60 k-points, with a search for the band edges over many further k-points): 14 s on 16 vCPUs (AMD EPYC).", "Together these used 12 vCPU-minutes."]}}